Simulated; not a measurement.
{"formula": "LaVO4", "space_group": "P2_1/c", "property": "the electronic and static permittivities, Born charges and optical vibrations at Γ", "method": {"name": "the dielectric response, starting from the crystal as relaxed in r²SCANh", "program": "our DFT code", "run_in": "r²SCANh", "by_quantity": ["birefringence: r²SCANh, of the electrons alone, at long wavelengths; in size", "refractive index: r²SCANh, of the electrons alone, at long wavelengths"], "in_general": "Perturbation theory gives the electronic permittivity and, except in most magnets, the Born charges. Where it can't take the ground state's functional, another stands in. Harmonic vibrations give the ions' part. Against measurements, r²SCAN's electronic permittivity was typically 5% off (HSE06's 2%), at worst 31% high or 66% low, and the top frequency 3%. Across 120 crystals, r²SCAN's static permittivity was typically 4% off below 20, and 21% above. Our DFT code gives the electrons' response and force constants. A repeat uses VASP. Our own scripts take slopes where runs give only forces or Berry phases, impose symmetry and sum rules, find the modes, and apply Gonze and Lee's formulas.", "caveats": ["Our DFT code calculated the response to a field and the vibrations at Γ by perturbation theory in r²SCANh, for the relaxed crystal. The force constants come from a coarser k-mesh than usual, and are corrected by the change that r²SCAN shows between the two. The field's k-mesh was a little too coarse. So the response is corrected by two thirds of the change that r²SCAN shows from that mesh to a converged one, since HSE06's electronic permittivity changed by about that share in our tests.", "Those differ slightly, which adds to the error of any difference between the runs, and can by itself fail a check."]}, "structure": {"cell": {"a": 6.712, "b": 7.276, "c": 8.387, "beta": 125.73}, "sites": [["La", "4e", 0.1761, 0.1563, 0.2783], ["V", "4e", 0.3135, 0.6647, 0.1988], ["O", "4e", 0.1118, 0.6568, 0.6142], ["O", "4e", 0.1816, 0.0014, 0.7537], ["O", "4e", 0.3422, 0.6053, 0.0187], ["O", "4e", 0.3922, 0.2199, 0.1187]], "relaxed_in": "r²SCANh", "starting_structure": "a measured one from the Crystallography Open Database"}, "values": {"electronic_permittivity": 4.01, "static_permittivity": 14.7, "refractive_index": 2.002, "birefringence": 0.13, "lowest_optical_vibration_at_Γ_in_cm⁻¹": 69, "highest_vibration_at_Γ_without_the_longitudinal_shift_in_cm⁻¹": 914, "highest_vibration_at_Γ_with_the_longitudinal_shift_in_cm⁻¹": 963}, "notes_on_the_results": {"notes": ["Our DFT code calculated the response to a field and the vibrations at Γ by perturbation theory in r²SCANh, for the relaxed crystal. The force constants come from a coarser k-mesh than usual, and are corrected by the change that r²SCAN shows between the two. The field's k-mesh was a little too coarse. So the response is corrected by two thirds of the change that r²SCAN shows from that mesh to a converged one, since HSE06's electronic permittivity changed by about that share in our tests. Uncorrected, its mean is 3.98.", "Electronic permittivity ε∞, with the ions held: 3.86 along b, and from 3.82 to 4.34 in the plane of a and c, with a mean of 4.01. Well below the gap and above the vibrations, the mean gives a refractive index of 2.002, and the birefringence is 0.130.", "Born charges in e, as means over directions: La +4.55 (principal values +4.21, +4.42 and +5.02), V +3.86 (principal values +3.37, +3.54 and +4.65), O1 −2.16 (principal values −3.59, −1.71 and −1.16), O2 −2.16 (principal values −3.77, −1.86 and −0.87), O3 −2.01 (principal values −3.63, −1.40 and −1.01), O4 −2.08 (principal values −3.62, −1.80 and −0.80).", "Static permittivity, with the ions free and the cell held: 12.9 along b, and from 13.0 to 18.2 in the plane of a and c, with a mean of 14.7. Of the 10.7 that the ions add to the mean, 2.39 comes from the vibration at 170 cm⁻¹ (kinetic energy 45% La, 44% O and 11% V), 1.50 from that at 170 cm⁻¹ (38% O, 33% La and 30% V) and 1.30 from that at 133 cm⁻¹ (61% O, 26% La and 13% V). The lowest vibration that adds 0.1 or more is at 81 cm⁻¹ (77% La and 15% O), and adds 0.15. The polar vibrations' mean frequency, weighted by what each adds and taken over inverse squares, is 158 cm⁻¹.", "Optical vibrations at Γ, without the longitudinal shift, run from 69 to 914 cm⁻¹, and number 69. The lowest one's kinetic energy is 72% La and 22% O, and the highest one's 82% O and 18% V. With the field that a long polar wave brings, the highest frequency in any direction is 963 cm⁻¹, and that vibration's kinetic energy is 67% O and 32% V."]}, "run_times": {"this_calculation": ["Our DFT code, r²SCANh DFPT Γ-point phonons with their ground state (24 atoms, 12 k-points): 32 min on 16 vCPUs (AMD EPYC).", "Our DFT code, r²SCAN DFPT Γ-point phonons with their ground state, 2 runs (24 atoms): 29 s (12 k-points) and 52 s (36 k-points) on 16 vCPUs.", "Our DFT code, r²SCANh single point (24 atoms, 8 k-points): 28 s on 16 vCPUs (AMD EPYC).", "Our DFT code, r²SCANh DFPT permittivity and Born charges with their ground state (24 atoms, 8 k-points): 4.4 min on 16 vCPUs (AMD EPYC).", "Our DFT code, r²SCAN DFPT permittivity and Born charges with their ground state (24 atoms, 8 k-points): 57 s on 16 vCPUs (AMD EPYC).", "Our DFT code, r²SCAN DFPT permittivity and Born charges with their ground state (24 atoms, 36 k-points, 36-point k-mesh for the density and further k-points of its own for the field's response): 21 s on 16 vCPUs (AMD EPYC).", "Together these used 11 vCPU-hours."]}}